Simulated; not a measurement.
{"formula": "C6H14ClNO", "space_group": "P2_1", "property": "refractive index and optical absorption", "method": {"name": "r²SCAN+rVV10 by independent particles, moved to HSE06's gap, without excitons, local fields, phonons or spin–orbit coupling", "program": "dft", "known_error": "In our tests on three crystals of molecules or rare-gas atoms the refractive index was 6 to 9% too high, partly because their relaxed cells are denser than the measured ones."}, "notes": ["The onsets rest on HSE06's gap, which is too narrow in such crystals, and leave out excitons, which lower a real edge and so take back much of that error, or reverse it. In our two tests, that gap lay 0.3 and 0.4 eV above the measured edge of absorption.", "The remaining notes are on the crystal's structure and ground state.", "In a crystal of molecules, the gap in r²SCAN+rVV10 was typically 35 to 45% narrower than by G₀W₀ in our tests."], "caution": "The crystal's structure or ground state is in some doubt; see the notes after the results.", "structure": {"cell": {"a": 6.5, "b": 7.117, "c": 8.582, "beta": 101.77}, "sites": [["C", "2a", -0.0113, -0.0038, 0.2979], ["C", "2a", 0.1464, 0.4373, 0.5854], ["C", "2a", 0.3284, 0.5456, 0.9138], ["C", "2a", 0.3576, 0.5386, 0.625], ["C", "2a", 0.4247, 0.5047, 0.3646], ["C", "2a", 0.4661, 0.5, 0.7962], ["H", "2a", 0.0289, 0.4832, 0.9497], ["H", "2a", 0.0165, 0.1479, 0.3016], ["H", "2a", 0.0621, 0.4706, 0.4648], ["H", "2a", 0.1398, 0.3033, 0.874], ["H", "2a", 0.1726, 0.285, 0.5928], ["H", "2a", 0.14, 0.9247, 0.3211], ["H", "2a", 0.2955, 0.696, 0.9168], ["H", "2a", 0.3115, 0.3951, 0.3152], ["H", "2a", 0.3287, 0.6906, 0.6073], ["H", "2a", 0.4015, 0.4987, 0.0332], ["H", "2a", 0.3475, 0.6414, 0.3401], ["H", "2a", 0.3892, 0.0817, 0.1722], ["H", "2a", 0.5106, 0.3514, 0.8061], ["H", "2a", 0.4398, 0.9985, 0.6922], ["O", "2a", 0.5012, 0.48, 0.5302], ["N", "2a", 0.1214, 0.4495, 0.8674], ["Cl", "2a", 0.12, 0.0166, 0.8602]], "relaxed_in": "r²SCAN+rVV10", "starting_structure": "a measured one from the Crystallography Open Database"}, "values": {"refractive_index_at_long_wavelengths": 1.58, "electronic_permittivity": 2.5, "refractive_index_at_589_nm": 1.6, "refractive_index_at_589_nm_by_polarisation": {"at 33° from a": 1.58, "along b": 1.6, "at 22° from c": 1.61}, "birefringence_at_long_wavelengths": 0.03, "birefringence_at_589_nm": 0.031, "abbe_number": 65, "onset_of_direct_absorption_at_1_per_μm_eV": 7.25, "onset_above_band_gap_eV": 0.41, "onset_of_direct_absorption_at_10_per_μm_eV": 7.6, "direct_absorption_at_589_nm_per_μm": 0, "efficiency_of_an_ideal_solar_cell_0.5_μm_thick_by_direct_absorption_percent": 0.0}, "ground_state": {"method": "r²SCAN+rVV10", "program": "dft", "energy_above_hull_meV_per_atom": 124, "magnetic_order": "none"}, "notes_on_the_results": {"notes": ["Every transition is moved up by 1.21 eV, which makes the least direct gap 6.87 eV, as in HSE06. The band gap in HSE06 is 6.84 eV, and without phonons nothing is absorbed between the two.", "The transition across r²SCAN+rVV10's least direct gap, at Γ, is weak: its Kane energy 2|p|²/m is 0.03 eV, as a mean over polarisations. The first transition at that point whose mean Kane energy is 1 eV or more lies 0.56 eV higher.", "Direct absorption that is under 1 per μm, but can still matter in a thick piece, begins at the least direct gap of 6.87 eV.", "Some polarisation reaches 1 per μm at 7.12 eV, and at 7.41 eV all of them do, a spread of 0.29 eV. The first polarisation lies along b and the last at 17° from c, 90° apart.", "Up to 14 eV, the mean ε₂, smoothed by 0.1 eV, has peaks of 1.2 at 8.0 eV, 3.1 at 11.5 eV and 3.2 at 12.3 eV.", "The remaining notes are on the crystal's structure and ground state.", "Its volume ends 7% smaller than in the measured structure from which it began. The calculation leaves out thermal and zero-point expansion.", "Learned potentials relaxed some other structures of this formula and put them higher, and DFT didn't calculate them, so one may still be lower."]}, "run_times": {"this_property": ["HSE06 single point with band energies (46 atoms, 18 k-points, bands at 7 k-points): 29 s on 16 vCPUs (Intel Xeon).", "r²SCAN+rVV10 single point with independent-particle optics (46 atoms, 40 k-points, 163 bands, k·p interpolation between the k-points): 21 s on 16 vCPUs (AMD EPYC).", "r²SCAN+rVV10 single point with independent-particle optics (46 atoms, 40 k-points, 1 k-point for the optics, 76 empty bands): 27 s on 16 vCPUs (Intel Xeon).", "Together these used 21 vCPU-minutes."]}}